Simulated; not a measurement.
{"reaction": "Hf(NMe2)3(NEtMe) → Hf(NMe2)2(NEtMe) + NMe2", "what": "Loss of NMe2 from tris(dimethylamido)(ethylmethylamido)hafnium as a radical, in the gas", "ligands": {"NMe2": "dimethylamido", "NEtMe": "ethylmethylamido"}, "about": "Each species is calculated as one uncharged molecule in vacuum, in its lowest form found, whatever its form in a real solid, liquid or vapour. Molecules are chosen to fill series, and some have never been made.", "series": ["Loss of NMe2 from M(NMe2)3(NEtMe) as a radical, in the gas", "Loss of X from Hf(NEtMe)X3 as a radical, in the gas", "Loss of NMe2 from Hf(NMe2)3Z as a radical, in the gas"], "method": {"program": "The DFT code, in Gaussian basis sets, with all electrons and scalar relativity (X2C).", "structures": "Shapes, conformers and spins were searched with the learned potential OrbMol-v2. The lowest few of each spin were then relaxed in PBE0-D3(BJ), which also gave the harmonic vibrations. That used x2c-TZVPPall on C and H, and the energies' basis on other atoms.", "energies": "Single points on those structures, each with a search for lower electronic states, in x2c-TZVPPall (quadruple zeta from K on) with added diffuse functions, and with no counterpoise correction. Open shells are unrestricted, and so is a singlet where that lowers it. Each species has the spin that is lowest in ωB97M-V, which is the main method. ωB97M(2) is a double hybrid. Its second-order term can fail badly for a partly filled d shell, above all in the first row.", "thermal_terms": "An ideal gas at 1 bar, of rigid rotors with PBE0-D3(BJ)'s unscaled harmonic vibrations. The entropy of modes under about 100 cm⁻¹ is damped by Grimme's formula. Only one conformer counts, so entropies and free energies of floppy molecules are rough. All the methods share these terms, and the spin–orbit shift.", "charges_and_bond_orders": "Intrinsic charges and spin populations come from the DFT code's own form of intrinsic atomic orbitals, and bond orders are Wiberg–Mayer indices in similar orbitals.", "spin_orbit_coupling": "Its shift is that of self-consistent two-component PBE0, in a triple-zeta basis with spin–orbit core potentials on heavy atoms. A light degenerate radical has its first-order lowering instead, and a free F, Cl or Br atom has its hydride's shift plus that lowering (an atom's from the DFT code's built-in PBE atom)."}, "check_against_measurements": "This reaction counts as unchecked, as the check had too few cases like it. On 30 measured transition metals' bond enthalpies (nearly all to F, Cl or methyl, and none of them to Zr or Hf), ωB97M-V is off by a mean of 18 kJ/mol (4.8%), and passes the marks that were set beforehand.", "check_of_the_search": "Of 139 random reactions that were searched again, with 2.5 times the effort and other random starts, 0 of 263 species and 2 of 32 saddles came out over 4 kJ/mol lower. The largest fall in a barrier was 41 kJ/mol (13%). The reaction enthalpies moved by a mean of 0.1 kJ/mol (0.04%). That leaves out 1 whose repeat hadn't ended.", "products_less_reactants": {"enthalpy_at_298_K_kJ_per_mol": {"ωB97M-V": 399.3, "PBE0-D3(BJ)": 377.8, "r²SCAN-D4": 366.8, "ωB97M(2)": 402.7}, "agreement": "The 4 values agree on its sign. They span 36 kJ/mol, or 9% of ωB97M-V's.", "no_value": {"CCSD(T)": "A run failed, or lacked memory."}, "its_parts_kJ_per_mol": {"ωB97M-V electronic energy": 408.0, "spin–orbit shift": 0.2, "PBE0-D3(BJ) zero-point energy": -10.5, "heating to 298 K": 1.7}, "PBE0-D3(BJ)_entropy_at_298_K_J_per_mol_K": 201, "ωB97M-V_Gibbs_energy_at_1_bar_kJ_per_mol": {"298 K": 339, "500 K": 298, "700 K": 258}, "D3(BJ)_dispersion's_part_of_PBE0's_value_kJ_per_mol": 23.7}, "the_broken_bond_in_PBE0-D3(BJ)": {"ligand": "NMe2", "distances_Å": {"Hf–N": 2.042}, "bond_order": 0.93, "relaxed_force_constant_N_per_m": 287, "ligand's_intrinsic_charge_e": -0.35, "ligand's_Bader_charge_e": -0.62, "electronic_energy_to_part_the_unrelaxed_fragments_kJ_per_mol": 404, "their_relaxation_afterwards_kJ_per_mol": {"the rest": -16, "the ligand": -1}}, "ceilings_on_the_rate": {"method": "A rough ceiling, as no path was searched: the equilibrium constant, times the rate at which the two products would rejoin if every collision of hard spheres 5 Å across did so, and at most kT/h. A barrier to rejoining, a change of spin or the need to line up makes the real rate lower, perhaps by powers of ten. It's the forward rate alone, in the high-pressure limit, so a small molecule at a reactor's pressure can be far slower, and a surface far faster. The rates aren't checked against measurements, and an error of 10 kJ/mol changes one 8-fold at 300 °C. The methods share their entropies, whose error can be tenfold too, and isn't in the spread.", "200 °C": {"log10_of_the_rate_per_s": {"ωB97M-V": -23.7, "PBE0-D3(BJ)": -21.4, "r²SCAN-D4": -20.1, "ωB97M(2)": -24.1}, "spread_across_methods_in_powers_of_ten": 4.0, "in_ωB97M-V": {"set_by": "the products' parting", "ΔH_kJ_per_mol": 398, "log10_of_the_prefactor_of_exp(−ΔH/RT)_per_s": 20.2}}, "300 °C": {"log10_of_the_rate_per_s": {"ωB97M-V": -16.1, "PBE0-D3(BJ)": -14.1, "r²SCAN-D4": -13.1, "ωB97M(2)": -16.4}, "spread_across_methods_in_powers_of_ten": 3.3, "in_ωB97M-V": {"set_by": "the products' parting", "ΔH_kJ_per_mol": 396, "log10_of_the_prefactor_of_exp(−ΔH/RT)_per_s": 20.1}}, "400 °C": {"log10_of_the_rate_per_s": {"ωB97M-V": -10.7, "PBE0-D3(BJ)": -9.0, "r²SCAN-D4": -8.2, "ωB97M(2)": -11.0}, "spread_across_methods_in_powers_of_ten": 2.8, "in_ωB97M-V": {"set_by": "the products' parting", "ΔH_kJ_per_mol": 395, "log10_of_the_prefactor_of_exp(−ΔH/RT)_per_s": 20.0}}}, "species": [{"species": "Hf(NMe2)3(NEtMe)", "name": "tris(dimethylamido)(ethylmethylamido)hafnium", "formula": "C9H26HfN4", "spin": "singlet", "starts_relaxed": {"by the learned potential": 40, "by DFT, until clearly higher": 2}, "in_PBE0-D3(BJ)": {"bonds_to_the_centre": [{"ligand": "NMe2", "count": 3, "distances_Å": {"Hf–N": 2.04}, "bond_order": 0.94, "relaxed_force_constant_N_per_m": 293, "ligand's_intrinsic_charge_e": -0.35}, {"ligand": "NEtMe", "count": 1, "distances_Å": {"Hf–N": 2.034}, "bond_order": 0.97, "relaxed_force_constant_N_per_m": 291, "ligand's_intrinsic_charge_e": -0.32}], "angles_degrees": {"N–Hf–N": [106, 107, 108, 110, 112, 113]}, "centre's_charge_e": {"intrinsic": 1.36, "Bader": 2.44}, "dipole_moment_D": 0.37, "highest_filled_level_eV": -5.75, "orbital_gap_eV": 5.47, "zero_point_energy_kJ_per_mol": 927.6, "entropy_at_298_K_J_per_mol_K": 653, "strongest_harmonic_infrared_bands_[cm⁻¹,km/mol]": [[991, 360], [1286, 258], [2955, 242], [2962, 731], [2992, 315]], "atoms_Å": "Hf 0.000 0.000 0.000; C -0.281 -0.280 3.060; N 0.289 0.463 1.966; C 1.049 1.597 2.427; H -0.954 0.340 3.671; H 0.495 -0.675 3.733; H -0.864 -1.130 2.697; H 1.459 2.160 1.584; H 1.894 1.291 3.062; H 0.435 2.290 3.022; C -2.976 -0.229 -0.997; N -1.848 -0.808 -0.317; C -2.139 -2.130 0.181; H -2.733 0.764 -1.382; H -3.848 -0.126 -0.334; H -3.295 -0.844 -1.853; H -2.452 -2.810 -0.626; H -1.256 -2.576 0.650; H -2.945 -2.123 0.930; C 1.181 -2.293 -1.606; N 1.367 -1.435 -0.462; C 2.583 -1.743 0.246; H 1.153 -3.355 -1.319; H 0.238 -2.068 -2.115; H 1.990 -2.177 -2.343; H 2.599 -2.787 0.592; H 2.691 -1.100 1.122; H 3.471 -1.602 -0.389; C 1.963 1.112 -2.749; C 1.053 2.177 -2.178; N 0.233 1.696 -1.097; C -0.672 2.714 -0.610; H 2.627 0.707 -1.983; H 2.575 1.524 -3.553; H 1.383 0.281 -3.158; H 1.660 3.032 -1.837; H 0.412 2.573 -2.982; H -1.275 2.342 0.231; H -1.377 3.049 -1.384; H -0.137 3.602 -0.241"}}, {"species": "Hf(NMe2)2(NEtMe)", "name": "bis(dimethylamido)(ethylmethylamido)hafnium", "formula": "C7H20HfN3", "spin": "doublet", "⟨S²⟩_in_ωB97M-V": 0.752, "starts_relaxed": {"by the learned potential": 36, "by DFT, until clearly higher": 2}, "in_PBE0-D3(BJ)": {"bonds_to_the_centre": [{"ligand": "NMe2", "count": 2, "distances_Å": {"Hf–N": 2.024}, "bond_order": 1.01, "relaxed_force_constant_N_per_m": 302, "ligand's_intrinsic_charge_e": -0.33}, {"ligand": "NEtMe", "count": 1, "distances_Å": {"Hf–N": 2.024}, "bond_order": 1.01, "relaxed_force_constant_N_per_m": 302, "ligand's_intrinsic_charge_e": -0.32}], "angles_degrees": {"N–Hf–N": [119, 120]}, "centre's_charge_e": {"intrinsic": 0.98, "Bader": 1.86}, "centre's_intrinsic_spin_population": 1.04, "dipole_moment_D": 0.38, "highest_filled_level_eV": -3.99, "orbital_gap_eV": 3.05, "zero_point_energy_kJ_per_mol": 714.3, "entropy_at_298_K_J_per_mol_K": 574, "strongest_harmonic_infrared_bands_[cm⁻¹,km/mol]": [[984, 174], [1215, 123], [2972, 563], [3009, 149], [3068, 118]], "atoms_Å": "Hf 0.000 0.000 0.000; C -3.083 -0.258 0.484; N -1.786 -0.874 0.379; C -1.848 -2.303 0.570; H -3.786 -0.673 -0.252; H -3.527 -0.406 1.479; H -3.023 0.817 0.300; H -2.268 -2.563 1.551; H -0.849 -2.751 0.527; H -2.466 -2.795 -0.196; C 1.432 -2.397 -1.426; N 1.489 -1.083 -0.840; C 2.816 -0.519 -0.907; H 2.083 -3.109 -0.899; H 0.415 -2.794 -1.403; H 1.750 -2.383 -2.478; H 2.852 0.465 -0.428; H 3.159 -0.395 -1.945; H 3.551 -1.150 -0.389; C 2.185 3.483 0.263; C 1.128 2.834 -0.620; N 0.171 2.014 0.091; C -0.756 2.773 0.898; H 2.885 4.066 -0.340; H 2.749 2.723 0.808; H 1.739 4.157 0.995; H 0.596 3.616 -1.183; H 1.625 2.216 -1.376; H -1.336 3.485 0.293; H -1.470 2.107 1.395; H -0.261 3.339 1.696"}}, {"species": "NMe2", "name": "dimethylaminyl radical", "formula": "C2H6N", "smiles": "C[N]C", "spin": "doublet", "⟨S²⟩_in_ωB97M-V": 0.754}], "run_times": ["search over shapes, conformers and spins, with the learned potential OrbMol-v2, 3 runs (9 to 40 atoms): 11 to 667 s each on 4 vCPUs (AMD EPYC).", "PBE0-D3(BJ) relaxations and vibrations, in the DFT code, 2 runs (31 to 40 atoms): 1,137 to 1,166 s each on 16 vCPUs (AMD EPYC).", "single points in four functionals, with PBE0's charges and bond orders, in the DFT code, 2 runs (31 to 40 atoms): 359 to 367 s each on 16 vCPUs (AMD EPYC).", "PBE0-D3(BJ) relaxations and vibrations, in the DFT code (9 atoms): 16 s on 4 vCPUs (AMD EPYC).", "single points in four functionals, with PBE0's charges and bond orders, in the DFT code (9 atoms): 31 s on 4 vCPUs (AMD EPYC).", "PBE0 single points without and with spin–orbit coupling, in the DFT code, 2 runs (31 to 40 atoms): 44 to 148 s each on 16 vCPUs (AMD EPYC).", "CCSD(T) in a triple-zeta basis, and MP2 in a quadruple-zeta one, in the DFT code (40 atoms): 181 s on one H100.", "CCSD(T), not tried on CPUs once it had given no value on a GPU: 2 s on 4 vCPUs (AMD EPYC).", "PBE0 single points without and with spin–orbit coupling, in the DFT code (9 atoms): 23 s on 4 vCPUs (AMD EPYC).", "CCSD(T) in a triple-zeta basis, and MP2 in a quadruple-zeta one, in the DFT code (9 atoms): 28 s on 8 vCPUs (AMD EPYC).", "PBE0-D3(BJ) single points of the two unrelaxed fragments, in the DFT code (31 atoms): 34 s on 16 vCPUs (AMD EPYC)."]}